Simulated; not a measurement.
{"formula": "Li3NbO4", "space_group": "I-43m", "property": "Bader charges", "method": {"name": "r²SCAN, with Bader's analysis of the density", "program": "our DFT code", "known_error": "In our tests on over 100 crystals, our DFT code's and VASP's mean charges of an element differed by 0.01 e in the median, and by about 0.3 e at most, in perchlorates, where our DFT code's match a calculation with all the electrons."}, "notes": ["A Bader charge is not an oxidation state: in a salt it's usually smaller, and in an alloy it also counts how the atoms share the space.", "Our own script averages the atoms' charges, and gives any maximum of the density on a bond between two like atoms of a non-metal or metalloid to those atoms.", "The remaining notes are on the crystal's structure and ground state.", "In a wide-gap oxide of Ti, V, Nb, Ta, Mo or W, the gap in r²SCAN is typically 0 to 15% below the measured edge of absorption, by our tests."], "structure": {"cell": {"a": 8.397}, "sites": [["Li", "24g", 0.121, 0.121, 0.3938], ["Nb", "8c", 0.3594, 0.3594, 0.3594], ["O", "8c", 0.1134, 0.1134, 0.1134], ["O", "24g", 0.1229, 0.1229, 0.6373]], "relaxed_in": "r²SCAN", "starting_structure": "a measured one from the Crystallography Open Database"}, "values": {"mean_charges_e": {"Li": 0.9, "Nb": 2.78, "O": -1.37}, "mean_basin_volumes_Å3": {"Li": 2.9, "Nb": 9.0, "O": 14.1}}, "ground_state": {"method": "r²SCAN", "program": "our DFT code", "energy_above_hull_meV_per_atom": 0, "magnetic_order": "none"}, "run_times": {"this_property": ["Our DFT code, r²SCAN single point with Bader charges (32 atoms, 5×5×5 k-mesh): 19 s on 4 vCPUs (AMD EPYC)."]}}